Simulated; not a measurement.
{"formula": "CsCrGe2Br8", "space_group": "P-3", "property": "magnetic ordering temperature, exchange couplings and magnons", "method": {"name": "r²SCAN+U+rVV10 (U = 1 eV on Cr) fit to collinear orders' energies, with a classical Monte Carlo", "program": "The DFT code and UppASD 6.0.2", "known_error": "On oxides and fluorides with a U it was mostly too low, and came within a quarter of the measured ordering temperature for 7 of 9 in our first test but only 1 of 11 in a second, where it gave 0.1 to 2 times the measured one, and it was far too high for a ferromagnetic iodide."}, "notes": ["These values belong to the calculated collinear order, which may well not be the real one, and another order would have others.", "The couplings are from the energies of collinear orders, with the relaxed crystal held. 6 runs were made, in cells of up to 24 atoms. The k-meshes have 12 points.", "The Curie–Weiss temperature is much rougher than an ordering temperature, and can have the wrong sign where couplings compete.", "A coupling's neighbours are the number of such pairs that an atom of its first site has, on average.", "With the same couplings, quantum spins S would have mean-field and Curie–Weiss temperatures (S + 1)/S times as large as these classical ones.", "With a U the couplings and magnons may still be too strong. Classical spins order too low, which can hide that in the temperature.", "The remaining notes are on the crystal's structure and ground state.", "In our tests on five chlorides and bromides, the gap in r²SCAN with a U was up to 1.5 eV too narrow.", "r²SCAN+U+rVV10 can choose the wrong magnetic order, or give one to a crystal that really has none."], "caution": "The crystal's structure or ground state is in some doubt; see the notes after the results.", "structure": {"cell": {"a": 6.895, "c": 8.947}, "sites": [["Cs", "1a", 0, 0, 0], ["Cr", "1b", 0, 0, 0.5], ["Ge", "2d", "1/3", "2/3", 0.3393], ["Br", "2d", "1/3", "2/3", 0.0673], ["Br", "6g", 0.0711, 0.3268, 0.6625]], "relaxed_in": "r²SCAN+U+rVV10 (U = 1 eV on Cr)", "starting_structure": "a calculated one from the Alexandria database"}, "values": {"curie_temperature_K": 1.9, "mean_field_temperature_K": 2.9, "curie_weiss_temperature_K": 2.9, "model_keeps_the_order": true, "magnon_bandwidth_meV": 0.76, "spin_wave_stiffness_meV_Å2": 3.1, "exchange_stiffness_pJ_per_m": 0.01, "mean_spins_with_what_they_induce_μB": {"Cr": 3.0}, "chief_couplings": [{"pair": "Cr–Cr", "distance_Å": 6.89, "neighbours": 6, "J_meV": 0.12}, {"pair": "Cr–Cr", "distance_Å": 8.95, "neighbours": 2, "J_meV": 0.02}]}, "ground_state": {"method": "r²SCAN+U+rVV10", "program": "dft", "energy_above_hull_meV_per_atom": 36, "magnetic_order": "ferromagnetic", "kind_of_order_is_decided_in_this_method": false}, "notes_on_the_results": {"notes": ["They are fitted to E = −Σ J e·e over pairs of unit vectors, so a positive J favours parallel spins. There are 2 couplings, out to 8.9 Å, which take in those of longer bonds. The fit misses the energies by 0.01 meV per spin, where those energies span 0.51 meV per spin.", "All of one atom's couplings add up to: Cr +0.75 meV.", "In the model this order is stable against every small turn, so no spiral, canting or other order lies lower.", "The magnons are from linear spin-wave theory without anisotropy. Their stiffness is the geometric mean of three principal values that run from 0.95 to 5.6 meV Å².", "The remaining notes are on the crystal's structure and ground state.", "The magnetic order is undecided, since the lowest states are too close to rank with confidence."]}, "run_times": {"this_property": ["r²SCAN+U+rVV10 single point, 6 runs (24 atoms, 12 k-points, spin-polarised): 9 to 22 s each on 16 vCPUs (Intel Xeon), summing to 91 s.", "UppASD, classical Heisenberg Monte Carlo temperature scan with the model's ground state and spin waves (1 spin and 4 couplings per cell, supercells of some thousands of spins): 24 s on 16 vCPUs (AMD EPYC).", "Together these used 31 vCPU-minutes."]}}